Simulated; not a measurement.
{"formula": "Sr3MoO6", "space_group": "P2_1/c", "property": "electronic permittivity and Born charges", "method": {"name": "HSE06 perturbation theory, with the ions held, on the structure from r²SCAN", "program": "dft", "known_error": "In our tests of HSE06 on 19 crystals without moments, the electronic permittivity was typically 2% from the measured one, and at worst 35% too low."}, "notes": ["The indices and the reflectance, at normal incidence, hold well below the gap and above the vibrations, and the polarisability is by Clausius and Mossotti's relation. A single permittivity is a mean over directions, and the single index and the reflectance follow from the mean electronic permittivity. The principal indices are listed lowest first, and the birefringence is their spread.", "Tensors have x along a and y in the plane of a and b, and a Born tensor is that of the atom at its site's listed position, with a row for each direction of the field. An element's sites are numbered in the structure's order.", "The structure's stability wasn't tested in HSE06.", "The remaining notes are on the crystal's structure and ground state.", "The gap in r²SCAN is typically 20 to 30% too narrow, by our tests."], "structure": {"cell": {"a": 5.809, "b": 6.07, "c": 10.154, "beta": 124.84}, "sites": [["Sr", "2a", 0, 0, 0], ["Sr", "4e", 0.2598, 0.0532, 0.7453], ["Mo", "2d", 0.5, 0, 0.5], ["O", "4e", 0.1805, 0.0465, 0.2828], ["O", "4e", 0.2752, 0.6727, 0.0449], ["O", "4e", 0.3989, 0.2369, 0.0646]], "relaxed_in": "r²SCAN", "starting_structure": "a calculated one from the Alexandria database"}, "values": {"electronic_permittivity": 3.96, "refractive_index": 1.99, "principal_refractive_indices": [1.969, 1.997, 2.0], "birefringence": 0.031, "reflectance_below_the_gap": 0.109, "electronic_polarisability_Å3_per_formula_unit": 17.4, "electronic_permittivity_tensor": [[3.97, 0, -0.06], [0, 3.99, 0], [-0.06, 0, 3.91]], "born_charges_e": [{"site": "Sr1", "mean": 3.02, "tensor": [[2.93, -0.31, 0.37], [0.18, 3.14, 0.08], [-0.33, 0.19, 2.99]]}, {"site": "Sr2", "mean": 2.51, "tensor": [[2.57, -0.11, -0.16], [-0.19, 2.52, 0.11], [0.05, 0.27, 2.43]]}, {"site": "Mo", "mean": 7.39, "tensor": [[7.48, -0.27, -0.19], [-0.19, 7.35, -0.13], [-0.09, -0.02, 7.35]]}, {"site": "O1", "mean": -2.57, "tensor": [[-1.98, 0, -0.72], [-0.05, -1.69, 0.41], [-0.68, 0.39, -4.05]]}, {"site": "O2", "mean": -2.56, "tensor": [[-3.4, 1.2, 0.37], [1.15, -2.55, -0.24], [0.41, -0.19, -1.74]]}, {"site": "O3", "mean": -2.58, "tensor": [[-2.39, -1.14, 0.42], [-1.16, -3.53, 0.64], [0.43, 0.68, -1.82]]}]}, "ground_state": {"method": "r²SCAN", "program": "dft", "energy_above_hull_meV_per_atom": 13, "magnetic_order": "none"}, "notes_on_the_results": {"notes": ["The remaining notes are on the crystal's structure and ground state.", "The crystal lies 13 meV per atom above another structure of this formula, one built by analogy with a form of Sr₃WO₆, in space group P1."]}, "run_times": {"this_property": ["HSE06 single point (20 atoms, 18 k-points): 18 s on 16 vCPUs (AMD EPYC).", "HSE06 DFPT permittivity and Born charges with their ground state (20 atoms, 18 k-points): 6.0 min on 16 vCPUs (Intel Xeon).", "Together these used 1.7 vCPU-hours."]}}